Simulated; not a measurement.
{"series": "Guests making the same hops into vacancies of amorphous Ti₄₂C₁₇N₄₁, in which only the guest changes", "guest": "Mo", "host": "amorphous Ti₄₂C₁₇N₄₁", "what": "One Mo atom on a site of Ti, hopping into a vacancy of that site's element beside it. A real glass needn't diffuse by vacancies, which can close up, above all when it's warm.", "method": "Plane-wave PAW DFT in our DFT code, in neutral cells at the host's own lattice, with a Gaussian smearing of 0.1 eV and no vibrational terms. r²SCAN relaxed the atoms to about 0.025 eV/Å, and ran climbing-image elastic bands to 0.06, at the one k-point (¼, ¼, ¼) and without the program's default test that a top has only one unstable direction. Its energies are single points with a search for lower electronic states, on a shifted 2×2×2 mesh, with a smooth cutoff centred on 510 eV, and are extrapolated to no smearing. PBEsol and RPBE have the same structures, scaled to the host's volume in that functional, with no relaxation or search of their own, so a very low barrier can come out negative. They start from r²SCAN's state, or for a foreign guest from V to Ni afresh, with a moment on it.", "search": "The learned potential PET-MAD-S 1.6 tried 24 random vacancies, each with up to three of its nearest like atoms. 22 stayed open at both ends of a hop with a barrier, and each took its easiest such hop. r²SCAN ran 12 of them for the host's own atom, and these are among those that it confirmed. So they aren't a fair sample of all its sites, and probably favour that atom over a guest. A guest starts from that atom's band. The potential also relaxed three bowed paths for it, and r²SCAN ran the lowest that went another way, if that was about as low. Other neighbours' hops, and the vacancy's way back round the guest, weren't tried.", "definitions": "The substitution energy is that of exchanging a host atom for the guest, with both elements as reservoirs. It and the binding count from any lower state to which the host relaxed once its atom was put back (host_settled_by_eV). A vacancy's formation energy is against its own element too. The binding is positive where the guest makes the vacancy cheaper to form. The barrier is the path's top over its start. The activation over the host's own atom is the guest's barrier, less that atom's on the same hop and less the binding. An element's reference is its crystal, relaxed in each functional: body-centred cubic Mo; hexagonal close-packed Ti. A rate is (kT/h) exp(−barrier/kT), with that prefactor assumed, for a guest that is already at the start. It ignores the hop back, and so is no rate of diffusion. Neighbours lie within 0.45 Å of the sum of the two covalent radii. Charges and volumes are Bader's, and are null where the program warned of unstable basins at or beside the guest, and for Be, whose charges proved erratic. Moments are Hirshfeld's, and in a host that is otherwise no magnet a small one on the cell alone may be an artefact. atoms_near lists those within 3.6 Å of the guest, by their x, y and z from it in Å. band is at the one k-point, and gives each image's distance of the guest from its start in Å, and its energy in eV. Of the other bands, an unfinished one was usually stopped as too high, so its top is no saddle, and one to no well ends under 0.05 eV below its top. band's_warnings are the program's own codes. estimated_change_at_a_relaxed_volume_eV comes from the pressures and the bulk modulus, and isn't included in any value.", "lab_check": "This sort of host hasn't been checked. In metallic glasses, changes between guests in the main method's mean activation over the host's own atom missed those in measured activation energies of diffusion by 105% of their size.", "known_errors": "Sites differ, and one guest's barriers in one host scatter by a median 60% of their mean. A missed path leaves a barrier too high. Twice as many bowed paths from another seed moved 48 barriers by a mean of 0.000 eV (0.0% of their mean size). Going from the one k-point to the mesh moved 1309 barriers of voids and vacancies by a mean of 0.05 eV (5% of their mean size), and a 3×3×3 mesh then moved 16 voids' barriers by a mean of 0.02 eV (1% of their mean size). VASP's r²SCAN, on the same structures, differed from 23 barriers by a mean of 0.005 eV (0.5% of their mean size). The test of a top's order left 13 voids' barriers unchanged, 12 of them in metallic glasses. Three more, in trial cells of nitrides, gave no comparison, as the repeat found a lower start. No larger cell was tried.", "the_host": {"cells": "3 periodic cells with no surface, chosen from four or five for a low energy and no strong Bragg peak, though so small a cell can be partly ordered or demixed. Learned potentials quenched them from the melt (NEP89, under 1 GPa, at about 100 K/ps; PET-MAD-S 1.6 at about 800 K/ps), with springs to keep hot anions from pairing. The learned PET-MAD-S 1.6 annealed each briefly and kept whichever of 380 or more local disturbances, swaps of unlike atoms among them, lowered it, and r²SCAN relaxed it to about zero stress. Such a glass can still settle further, and a deposited film can be more porous, less pure or crystalline.", "atoms_in_a_cell": {"C": 20, "N": 50, "Ti": 50}, "in_r²SCAN_without_spin": {"density_g_cm3": 4.28, "one_cell's_rough_bulk_modulus_GPa": 150, "states_at_the_Fermi_level_per_eV_and_atom": 0.25, "mean_Bader_charges_e": {"C": -0.75, "N": -1.59, "Ti": 1.89}}}, "over_the_hops": {"on_Ti_sites": {"substitution_energy_eV": {"count": 4, "mean": {"r²SCAN": 2.36, "PBEsol": 2.08, "RPBE": 2.12}, "r²SCAN's_range": [2.15, 2.6], "r²SCAN's_standard_error": 0.1, "methods'_agreement_beyond_0.05_eV": {"on_each_member's_sign": {"agree": 4, "disagree": 0}, "on_each_pair's_order": {"agree": 5, "disagree": 0, "too_close_to_tell": 1}}}, "binding_to_the_vacancy_eV": {"count": 4, "mean": {"r²SCAN": 0.0, "PBEsol": 0.05, "RPBE": 0.03}, "r²SCAN's_range": [-0.15, 0.21], "r²SCAN's_standard_error": 0.08, "methods'_agreement_beyond_0.05_eV": {"on_each_member's_sign": {"agree": 2, "disagree": 0, "too_close_to_tell": 2}, "on_each_pair's_order": {"agree": 4, "disagree": 0, "too_close_to_tell": 2}}}, "barrier_eV": {"count": 4, "mean": {"r²SCAN": 1.92, "PBEsol": 2.01, "RPBE": 1.81}, "r²SCAN's_range": [1.59], "r²SCAN's_standard_error": 0.16, "methods'_agreement_beyond_0.05_eV": {"on_each_member's_sign": {"agree": 4, "disagree": 0}, "on_each_pair's_order": {"agree": 6, "disagree": 0}}}, "activation_over_the_host's_own_atom_eV": {"count": 4, "mean": {"r²SCAN": 0.51, "PBEsol": 0.59, "RPBE": 0.46}, "r²SCAN's_range": [0.16, 0.8], "r²SCAN's_standard_error": 0.14, "methods'_agreement_beyond_0.05_eV": {"on_each_member's_sign": {"agree": 4, "disagree": 0}, "on_each_pair's_order": {"agree": 4, "disagree": 0, "too_close_to_tell": 2}}}}}, "hops": [{"hop": 1, "cell": 1, "between_sites_of": "Ti", "barrier_eV": {"r²SCAN": 1.9, "PBEsol": 2.28, "RPBE": 1.84}, "end_over_start_eV": {"r²SCAN": -0.42, "PBEsol": -0.53, "RPBE": -0.52}, "substitution_energy_eV": {"r²SCAN": 2.6, "PBEsol": 2.31, "RPBE": 2.38}, "binding_to_the_vacancy_eV": {"r²SCAN": 0.03, "PBEsol": 0.12, "RPBE": 0.12}, "activation_over_the_host's_own_atom_eV": {"r²SCAN": 0.16, "PBEsol": 0.52, "RPBE": 0.15}, "barrier_of_the_host's_own_atom_eV": {"r²SCAN": 1.7, "PBEsol": 1.65, "RPBE": 1.57}, "vacancy's_formation_energy_with_no_guest_eV": {"r²SCAN": 4.59, "PBEsol": 5.22, "RPBE": 3.99}, "log10_of_the_hop's_rate_per_s": {"100 °C": {"r²SCAN": -12.8, "PBEsol": -18.0, "RPBE": -12.0, "spread": 6.0}, "400 °C": {"r²SCAN": -1.1, "PBEsol": -4.0, "RPBE": -0.6, "spread": 3.4}}, "in_r²SCAN": {"with_no_vacancy": {"distance_from_the_site_Å": 0.1, "neighbours": {"C": {"count": 1, "shortest_Å": 2.18, "mean_Å": 2.18}, "N": {"count": 5, "shortest_Å": 2.05, "mean_Å": 2.13}, "Ti": {"count": 6, "shortest_Å": 2.6, "mean_Å": 2.92}}, "charge_e": 1.78, "volume_Å³": 12.0, "moment_μB": 0.0}, "at_the_start": {"neighbours": {"C": {"count": 1, "shortest_Å": 2.04, "mean_Å": 2.04}, "N": {"count": 4, "shortest_Å": 1.88, "mean_Å": 2.08}, "Ti": {"count": 7, "shortest_Å": 2.82, "mean_Å": 3.13}}, "charge_e": 1.91, "volume_Å³": 12.3, "moment_μB": 0.0, "atoms_near": "N 1.78 0.61 0.01; N -0.80 1.16 1.24; C 0.51 -1.38 1.42; N -1.57 0.58 -1.29; N -0.46 -1.99 -1.39; Ti 2.56 -1.04 0.59; Ti -0.61 -0.38 -2.73; Ti -2.39 1.68 0.07; Ti 0.23 -2.92 0.08; N 1.02 0.54 -2.74; Ti -0.33 3.13 1.39; Ti -1.26 -1.93 2.56; Ti 2.54 2.40 0.34; N 1.25 3.16 -1.11"}, "at_the_top": {"neighbours": {"C": {"count": 1, "shortest_Å": 1.82, "mean_Å": 1.82}, "N": {"count": 2, "shortest_Å": 1.85, "mean_Å": 1.87}, "Ti": {"count": 8, "shortest_Å": 2.96, "mean_Å": 3.29}}, "charge_e": 1.64, "volume_Å³": 16.0, "moment_μB": 0.4, "cell's_moment_μB": 0.2, "moment's_size_in_each_method_μB": {"r²SCAN": 0.4, "PBEsol": 0.0, "RPBE": 0.4}}, "moving_most_across_the_top": "the guest", "at_the_end": {"neighbours": {"C": {"count": 2, "shortest_Å": 2.11, "mean_Å": 2.16}, "N": {"count": 3, "mean_Å": 2.01}, "Ti": {"count": 7, "shortest_Å": 2.81, "mean_Å": 3.05}}, "charge_e": 1.8, "volume_Å³": 11.9, "moment_μB": 0.0}, "jump_Å": 2.17, "neighbours_left_behind": 5, "other_atoms_that_moved_over_1_Å": [], "band": [[0.0, 0.0], [0.3, 0.04], [0.5, 0.58], [1.2, 1.93], [2.1, -0.01], [2.2, -0.19], [2.2, -0.45]], "moved_with_spin": false, "rise_in_the_cell's_pressure_from_start_to_top_GPa": 1.48, "estimated_change_at_a_relaxed_volume_eV": {"barrier": -0.13}}}, {"hop": 2, "cell": 2, "between_sites_of": "Ti", "barrier_eV": {"PBEsol": 2.4, "RPBE": 2.18}, "end_over_start_eV": {"r²SCAN": 1.41, "PBEsol": 1.43, "RPBE": 1.19}, "substitution_energy_eV": {"r²SCAN": 2.22, "PBEsol": 2.0, "RPBE": 2.0}, "binding_to_the_vacancy_eV": {"r²SCAN": -0.1, "PBEsol": -0.02, "RPBE": -0.08}, "activation_over_the_host's_own_atom_eV": {"r²SCAN": 0.64, "PBEsol": 0.58, "RPBE": 0.59}, "barrier_of_the_host's_own_atom_eV": {"PBEsol": 1.84, "RPBE": 1.67}, "vacancy's_formation_energy_with_no_guest_eV": {"r²SCAN": 3.32, "PBEsol": 3.8, "RPBE": 2.87}, "log10_of_the_hop's_rate_per_s": {"100 °C": {"r²SCAN": -19.1, "PBEsol": -19.6, "RPBE": -16.6, "spread": 3.0}, "400 °C": {"r²SCAN": -4.6, "PBEsol": -4.8, "RPBE": -3.2, "spread": 1.6}}, "in_r²SCAN": {"with_no_vacancy": {"distance_from_the_site_Å": 0.2, "neighbours": {"C": {"count": 1, "shortest_Å": 1.88, "mean_Å": 1.88}, "N": {"count": 4, "shortest_Å": 1.98, "mean_Å": 2.1}, "Ti": {"count": 9, "shortest_Å": 2.76, "mean_Å": 3.14}}, "charge_e": 1.66, "volume_Å³": 11.6, "moment_μB": 0.0}, "at_the_start": {"neighbours": {"C": {"count": 1, "shortest_Å": 1.91, "mean_Å": 1.91}, "N": {"count": 4, "shortest_Å": 1.91, "mean_Å": 2.06}, "Ti": {"count": 8, "shortest_Å": 2.79, "mean_Å": 3.14}}, "charge_e": 1.81, "volume_Å³": 11.7, "moment_μB": 0.0, "cell's_moment_μB": 0.7}, "at_the_top": {"neighbours": {"C": {"count": 1, "shortest_Å": 1.88, "mean_Å": 1.88}, "N": {"count": 4, "shortest_Å": 2.03, "mean_Å": 2.2}, "Ti": {"count": 8, "shortest_Å": 2.67, "mean_Å": 3.14}}, "charge_e": 1.6, "volume_Å³": 12.9, "moment_μB": 0.0, "atoms_near": "C -1.18 0.37 -1.41; N -1.16 -1.37 0.96; N 1.74 -1.26 -0.02; N -1.49 1.37 0.94; N 1.25 1.77 -0.98; Ti -0.36 2.62 -0.39; Ti -2.84 -0.03 0.10; Ti 0.85 -2.54 1.51; C -2.14 1.23 -1.88; N 2.12 1.14 1.99; Ti -0.44 -0.61 -3.11; Ti 3.01 -0.31 1.07; Ti -1.65 -2.75 -0.41; N 0.83 -1.26 2.89; N -0.63 -2.44 -2.14; Ti 2.55 0.80 -2.07; N 1.35 -0.25 -3.09; Ti 2.43 2.45 0.54; N 0.45 3.28 1.21"}, "moving_most_across_the_top": "C, 7.4 Å from the guest", "at_the_end": {"neighbours": {"C": {"count": 2, "shortest_Å": 2.25, "mean_Å": 2.33}, "N": {"count": 5, "shortest_Å": 2.05, "mean_Å": 2.16}, "Ti": {"count": 8, "shortest_Å": 2.84, "mean_Å": 3.11}}, "charge_e": 1.71, "volume_Å³": 12.2, "moment_μB": 0.6, "cell's_moment_μB": 0.2, "moment's_size_in_each_method_μB": {"r²SCAN": 0.6, "PBEsol": 0.0, "RPBE": 0.2}}, "jump_Å": 2.61, "neighbours_left_behind": 8, "other_atoms_that_moved_over_1_Å": [], "band": [[0.0, 0.0], [0.9, 2.12], [1.4, 2.33], [1.6, 2.06], [2.0, 2.11], [2.0, 1.8], [2.3, 1.89], [2.5, 1.67], [2.5, 1.18], [2.6, 1.48], [2.6, 1.41]], "band's_warnings": ["neb_end_point"], "moved_with_spin": false, "rise_in_the_cell's_pressure_from_start_to_top_GPa": 0.32, "estimated_change_at_a_relaxed_volume_eV": {"barrier": 0.0}}}, {"hop": 3, "cell": 2, "between_sites_of": "Ti", "barrier_eV": {"PBEsol": 1.77, "RPBE": 1.66}, "end_over_start_eV": {"r²SCAN": -0.31, "PBEsol": -0.34, "RPBE": -0.22}, "substitution_energy_eV": {"r²SCAN": 2.15, "PBEsol": 1.86, "RPBE": 1.95}, "binding_to_the_vacancy_eV": {"r²SCAN": 0.21, "PBEsol": 0.14, "RPBE": 0.2}, "activation_over_the_host's_own_atom_eV": {"r²SCAN": 0.8, "PBEsol": 0.75, "RPBE": 0.63}, "barrier_of_the_host's_own_atom_eV": {"r²SCAN": 0.81, "PBEsol": 0.87, "RPBE": 0.83}, "vacancy's_formation_energy_with_no_guest_eV": {"r²SCAN": 4.2, "PBEsol": 4.57, "RPBE": 3.5}, "log10_of_the_hop's_rate_per_s": {"100 °C": {"r²SCAN": -11.8, "PBEsol": -11.0, "RPBE": -9.5, "spread": 2.3}, "400 °C": {"r²SCAN": -0.5, "PBEsol": -0.1, "RPBE": 0.7, "spread": 1.2}}, "in_r²SCAN": {"with_no_vacancy": {"distance_from_the_site_Å": 0.1, "neighbours": {"C": {"count": 2, "shortest_Å": 2.28, "mean_Å": 2.28}, "N": {"count": 5, "shortest_Å": 2.1, "mean_Å": 2.19}, "Ti": {"count": 9, "shortest_Å": 2.67, "mean_Å": 2.96}}, "charge_e": 1.34, "volume_Å³": 12.2, "moment_μB": 0.0}, "at_the_start": {"neighbours": {"C": {"count": 2, "shortest_Å": 2.15, "mean_Å": 2.24}, "N": {"count": 5, "shortest_Å": 2.11, "mean_Å": 2.21}, "Ti": {"count": 8, "shortest_Å": 2.66, "mean_Å": 2.99}}, "charge_e": 1.4, "volume_Å³": 12.5, "moment_μB": 0.0, "atoms_near": "N -1.27 1.65 -0.35; N -0.96 -1.68 0.85; C 1.75 -0.65 -1.07; N -1.43 -0.68 -1.55; N 1.15 -0.93 1.65; C -1.39 -0.72 1.72; N 1.05 1.79 1.17; Ti 0.08 0.65 2.58; Ti 1.01 -2.50 0.19; Ti -1.05 1.30 -2.31; Ti -2.55 0.99 1.03; N 2.70 -1.36 -0.58; Ti -1.81 -2.44 -0.75; Ti -0.43 2.97 0.90; Ti -0.03 -1.58 -2.77; Ti 1.80 0.75 -2.66; N -1.50 2.04 2.30; N -0.17 -3.17 -1.33"}, "at_the_top": {"neighbours": {"C": {"count": 1, "shortest_Å": 2.22, "mean_Å": 2.22}, "N": {"count": 4, "shortest_Å": 1.99, "mean_Å": 2.07}, "Ti": {"count": 7, "shortest_Å": 2.68, "mean_Å": 3.06}}, "charge_e": 1.43, "volume_Å³": 14.6, "moment_μB": 0.3, "cell's_moment_μB": 0.3, "moment's_size_in_each_method_μB": {"r²SCAN": 0.3, "PBEsol": 0.0, "RPBE": 0.0}}, "moving_most_across_the_top": "the guest", "at_the_end": {"neighbours": {"C": {"count": 3, "shortest_Å": 2.1, "mean_Å": 2.23}, "N": {"count": 4, "shortest_Å": 2.07, "mean_Å": 2.12}, "Ti": {"count": 7, "shortest_Å": 2.73, "mean_Å": 3.05}}, "charge_e": 1.57, "volume_Å³": 12.2, "moment_μB": 0.0}, "jump_Å": 2.53, "neighbours_left_behind": 9, "other_atoms_that_moved_over_1_Å": [], "band": [[0.0, 0.0], [0.2, 0.33], [0.7, 1.37], [1.1, 1.85], [1.6, 1.78], [2.1, 1.33], [2.5, 0.13], [2.5, -0.34]], "moved_with_spin": false, "rise_in_the_cell's_pressure_from_start_to_top_GPa": 0.41, "estimated_change_at_a_relaxed_volume_eV": {"barrier": -0.01}}}, {"hop": 4, "cell": 3, "between_sites_of": "Ti", "barrier_eV": {"r²SCAN": 1.59, "PBEsol": 1.59, "RPBE": 1.56}, "end_over_start_eV": {"r²SCAN": 0.23, "PBEsol": 0.21, "RPBE": 0.29}, "substitution_energy_eV": {"r²SCAN": 2.45, "PBEsol": 2.16, "RPBE": 2.17}, "binding_to_the_vacancy_eV": {"r²SCAN": -0.15, "PBEsol": -0.06, "RPBE": -0.13}, "activation_over_the_host's_own_atom_eV": {"r²SCAN": 0.44, "PBEsol": 0.5, "RPBE": 0.44}, "barrier_of_the_host's_own_atom_eV": {"r²SCAN": 1.29, "PBEsol": 1.15, "RPBE": 1.25}, "vacancy's_formation_energy_with_no_guest_eV": {"r²SCAN": 3.02, "PBEsol": 3.43, "RPBE": 2.49}, "log10_of_the_hop's_rate_per_s": {"100 °C": {"r²SCAN": -8.5, "PBEsol": -8.6, "RPBE": -8.1, "spread": 0.5}, "400 °C": {"r²SCAN": 1.3, "PBEsol": 1.2, "RPBE": 1.5, "spread": 0.3}}, "in_r²SCAN": {"with_no_vacancy": {"distance_from_the_site_Å": 0.0, "neighbours": {"C": {"count": 3, "shortest_Å": 2.04, "mean_Å": 2.15}, "N": {"count": 4, "shortest_Å": 1.98, "mean_Å": 2.16}, "Ti": {"count": 6, "shortest_Å": 2.71, "mean_Å": 2.93}}, "charge_e": 1.56, "volume_Å³": 12.0, "moment_μB": 0.0, "cell's_moment_μB": 0.4}, "at_the_start": {"neighbours": {"C": {"count": 3, "shortest_Å": 2.04, "mean_Å": 2.16}, "N": {"count": 4, "shortest_Å": 1.95, "mean_Å": 2.15}, "Ti": {"count": 5, "shortest_Å": 2.69, "mean_Å": 2.94}}, "charge_e": 1.7, "volume_Å³": 12.1, "moment_μB": 0.0, "atoms_near": "N -1.79 0.72 -0.30; N 0.89 1.40 -1.11; C 1.28 -0.64 1.46; C -0.85 -1.90 -0.31; N 2.02 -0.98 0.40; C -0.55 -1.50 -1.68; N 0.22 1.95 1.33; Ti -0.87 2.41 -0.82; Ti 1.06 -2.65 -0.38; Ti -2.66 -1.02 -0.73; Ti 2.08 2.21 0.47; Ti 0.70 0.80 2.92"}, "at_the_top": {"neighbours": {"C": {"count": 2, "shortest_Å": 2.06, "mean_Å": 2.1}, "N": {"count": 4, "shortest_Å": 1.92, "mean_Å": 2.21}, "Ti": {"count": 8, "shortest_Å": 2.7, "mean_Å": 3.14}}, "charge_e": 1.55, "volume_Å³": 12.9, "moment_μB": 0.0, "atoms_near": "N 0.09 1.84 0.55; N 1.42 -1.41 -0.28; C -1.76 -1.06 -0.18; C -1.35 -1.19 1.15; N -0.08 -0.26 -2.33; N 1.23 -0.19 2.24; Ti 0.47 -2.16 1.55; Ti 0.07 -2.28 -1.48; Ti -2.05 -0.16 -1.92; Ti 2.81 -0.79 1.03; N 1.58 2.04 -1.88; Ti 1.21 2.00 2.25; C 0.57 0.21 3.33; Ti -1.45 2.84 1.28; C 0.53 -1.11 -3.24; Ti 1.11 3.33 -0.44; N -0.13 -3.54 0.24; Ti 1.86 0.47 -3.01; N -2.63 1.13 2.16"}, "moving_most_across_the_top": "the guest", "at_the_end": {"neighbours": {"C": {"count": 1, "shortest_Å": 2.43, "mean_Å": 2.43}, "N": {"count": 4, "shortest_Å": 1.93, "mean_Å": 2.04}, "Ti": {"count": 8, "shortest_Å": 2.72, "mean_Å": 2.99}}, "charge_e": 1.33, "volume_Å³": 13.8, "moment_μB": 0.0}, "jump_Å": 2.92, "neighbours_left_behind": 8, "other_atoms_that_moved_over_1_Å": [], "band": [[0.0, 0.0], [0.0, 0.1], [0.0, 0.04], [0.2, 0.15], [0.8, 1.0], [1.5, 1.23], [1.6, 1.38], [1.8, 1.39], [2.1, 1.68], [2.7, 0.96], [2.9, 0.34]], "moved_with_spin": false, "rise_in_the_cell's_pressure_from_start_to_top_GPa": -0.58, "estimated_change_at_a_relaxed_volume_eV": {"barrier": 0.0}}}], "run_times": ["r²SCAN relaxations and elastic bands in our DFT code, for a hop into a vacancy, 8 runs (119 atoms): 29 to 69 s each on one H200.", "searches for lower electronic states, and single points in r²SCAN, PBEsol and RPBE, in our DFT code, 15 runs (119 to 120 atoms): 28 to 190 s each on one H200.", "a search for paths on the learned potential PET-MAD-S 1.6, 4 runs (119 atoms): 488 to 693 s each on 4 vCPUs (AMD EPYC, Intel Xeon).", "r²SCAN relaxations in our DFT code, of a guest on the host's site, 4 runs (120 atoms): 123 to 215 s each on 8 vCPUs (AMD EPYC).", "r²SCAN relaxation of an element's crystal in our DFT code, 2 runs (1 to 2 atoms): 9 to 12 s each on 8 vCPUs (AMD EPYC).", "PBEsol relaxation of an element's crystal in our DFT code, 2 runs (1 to 2 atoms): 7 to 8 s each on 8 vCPUs (AMD EPYC).", "RPBE relaxation of an element's crystal in our DFT code, 2 runs (1 to 2 atoms): 6 to 8 s each on 8 vCPUs (AMD EPYC)."]}